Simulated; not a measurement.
{"formula": "Cs2MoSCl5", "space_group": "I4mm", "property": "band gap", "method": {"name": "HSE06, without phonons or spin–orbit coupling", "program": "dft", "known_error": "In our one test on a magnet of a 4d or 5d metal HSE06's gap was about 2 eV wider than the measured one, and in 44 magnetic insulators of 3d metals it missed by 0.7 eV on average."}, "notes": ["Whether the gap is direct is judged in the zone of the magnetic cell, which is twice as large as the crystal's primitive cell and folds its bands.", "An atomic sphere holds only a third to three quarters of a 4d or 5d ion's spin.", "The remaining notes are on the crystal's structure and ground state.", "r²SCAN+U+rVV10 can choose the wrong magnetic order, or give one to a crystal that really has none."], "caution": "The crystal's structure or ground state is in some doubt; see the notes after the results.", "values": {"band_gap_eV": 2.18, "gap_type": "direct", "least_direct_gap_eV": 2.18, "sizes_of_the_largest_moments_within_atomic_spheres_μB": {"Mo": 0.77, "S": 0.16}}, "structure": {"cell": {"a": 7.353, "c": 9.721}, "sites": [["Cs", "4b", 0, 0.5, 0], ["Mo", "2a", 0, 0, 0.2266], ["S", "2a", 0, 0, 0.0054], ["Cl", "2a", 0, 0, 0.4844], ["Cl", "8c", 0.2326, 0.2326, 0.25]], "relaxed_in": "r²SCAN+U+rVV10 (U = 2.7 eV on Mo)", "starting_structure": "a calculated one from the Alexandria database"}, "ground_state": {"method": "r²SCAN+U+rVV10", "program": "dft", "energy_above_hull_meV_per_atom": 121, "band_gap_eV": 1.64, "magnetic_order": "antiferromagnetic", "kind_of_order_is_decided_in_this_method": false}, "notes_on_the_results": {"notes": ["The remaining notes are on the crystal's structure and ground state.", "The magnetic order is undecided, since the lowest states are too close to rank with confidence.", "The gap depends on the order: in r²SCAN+U+rVV10 and on the same k-points, another state, with a net moment of 1.0 μB per formula unit, has a gap that is 0.16 eV narrower.", "The gap in r²SCAN+U+rVV10 may be too narrow, but a U on Mo or W can also open a gap in a crystal that is really a metal."]}, "run_times": {"this_property": ["HSE06 single point with band energies (18 atoms, 16 k-points, bands at 3 k-points, spin-polarised): 53 s on 16 vCPUs (Intel Xeon)."]}}